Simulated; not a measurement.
{"material": "Ni₂In₃ on InAlAs₂(001)", "family": "metallic compounds on III–V and II–VI semiconductors", "design": {"semiconductor": "InAlAs2", "face": "(001)", "contact": "Ni2In3"}, "name": "Ni₂In₃ on InAlAs₂(001)", "semiconductor": "InAlAs2", "semiconductor_face": "(001)", "contact": "Ni2In3", "contact_structure": "relaxed from COD 1538148", "contact_space_group": "P-3m1", "spin": "none, so any magnetic order is left out", "terminating_element": null, "segregated_element": null, "method": "Periodic cells of alternating semiconductor and contact, each with two interfaces and its own orientation of the contact, which takes the strain. The learned potential PET-MAD chose each cell's endings and arrangement. Our DFT code then relaxed all but the semiconductor's middle in r²SCAN (PAW, 480 eV). A barrier joins r²SCAN's Fermi level to the bulk's HSE06 band edges through the electrostatic potential in that middle, with spin–orbit coupling in the valence edge. It and the interface energy are means of the cell's two interfaces. The interface energy is against the bulk semiconductor and the strained contact, whose strain energy is the learned potential's, at the chemical potentials given, which are in the middle of any range that is left free, and against the pure element for any added atoms. That with no reservoir has each cell at the potentials that favour it least, of those that the two crystals allow with the difference between the two mixed elements held as given. A relaxation has settled once its forces are under 0.12 eV/Å and the next step promises under 0.03 eV, or once they are under 0.35 eV/Å and two steps have gained under 0.03 eV.", "check_against_measurements": {"summary": "This method failed its comparison with measurements on such contacts. Against 47 published barriers of cleanly laid contacts on III–V crystals, nearly all pure metals and two on an antimony-covered face, it was 0.30 eV off (root mean square), and 0.19 eV too low on average. The difference between two contacts on one crystal was 0.22 eV off, which is worse than the 0.17 eV of predicting none, though the difference between two semiconductors under one metal did beat that. These compounds, the ordered alloys and interface energies are unchecked. So these values are this method's, and aren't known to be a real contact's.", "properties": {}}, "notes": ["arsenic's chemical potential is against its layers as r²SCAN relaxed them, which lie much further apart than in grey arsenic", "every interface is clean and at 0 K; the search lets the outer 3 to 4 Å of each crystal mix, which for a reactive metal can take up most or all of the contact, as that may be only 11 Å thick", "the search is short and can miss the lowest arrangement, and the barriers have no image lowering or band bending", "the k-mesh is shifted to leave out the zone's centre, so states at a band's very edge aren't sampled; a negative barrier means that the Fermi level lies in the band, and its size is rough", "VASP supplied the band edges' small steps from the k-mesh to the true extrema, and the spin–orbit shift", "the two mixed elements' chemical potentials differ as the energies of formation of InAs and AlAs do, or as nearly as the contact allows", "InAlAs₂ is an ordered crystal, which stands for the alloy with equal parts"], "caution": "Some of these results are doubtful; see the notes after them.", "electron_barrier_eV": 0.59, "hole_barrier_eV": 0.77, "hse06_band_gap_eV": 1.36, "interface_energy_J_per_m2": 0.92, "interface_energy_with_no_reservoir_J_per_m2": 1.05, "values_are": "means over the cells", "cells_without_a_result": 0, "barrier_standard_error_eV": 0.1, "barrier_standard_error_is": "from the 0.14 eV by which such a contact's cells usually scatter", "chemical_potentials_against_the_elements_eV": {"In": -0.19, "Al": -0.66, "As": -0.56, "Ni": -0.28}, "cells": [{"contact_face": "(01-11)", "contact_strains_percent": [1.0, -0.1], "area_angstrom2": 86.3, "formula": "Al20As40In61Ni23", "electron_barrier_eV": 0.67, "hole_barrier_eV": 0.69, "interface_energy_J_per_m2": 0.93, "k_mesh": [4, 4, 1], "largest_force_eV_per_angstrom": 0.106, "relaxation_settled": true, "thickest_mixed_layer_angstrom": 0.0, "contact_atoms": 59, "contact_atoms_over_3.6_angstrom_from_the_semiconductors": 39, "structure_from_the_learned_potential": {"lattice_angstrom": [[4.156, 8.311, 0.0], [-8.311, 4.156, 0.0], [-0.321, 0.373, 37.76]], "species": ["Ni", "Ni", "Ni", "In", "In", "In", "Ni", "Ni", "Ni", "In", "In", "In", "In", "In", "In", "Ni", "Ni", "In", "In", "In", "As", "As", "As", "As", "As", "In", "Al", "Al", "Al", "Al", "Al", "As", "As", "As", "As", "As", "In", "In", "In", "In", "In", "As", "As", "As", "As", "As", "Al", "Al", "Al", "Al", "Al", "As", "As", "As", "As", "As", "In", "In", "In", "In", "In", "As", "As", "As", "As", "As", "Al", "Al", "Al", "Al", "Al", "As", "As", "As", "As", "As", "In", "In", "In", "In", "In", "As", "As", "As", "As", "As", "Al", "Al", "Al", "Al", "Al", "As", "As", "As", "As", "As", "In", "In", "In", "In", "In", "In", "In", "In", "In", "Ni", "Ni", "Ni", "In", "In", "In", "In", "In", "In", "Ni", "Ni", "Ni", "In", "In", "In", "Ni", "Ni", "Ni", "In", "In", "In", "In", "In", "In", "Ni", "Ni", "Ni", "In", "In", "In", "Ni", "Ni", "Ni", "In", "In", "In", "In", "In", "In"], "cartesian_positions_angstrom": [[-5.326, 4.323, -14.024], [2.931, 7.085, -13.84], [-1.167, 5.766, -13.884], [0.45, 0.843, -13.486], [-3.719, 6.272, -13.33], [0.445, 7.731, -13.23], [-2.051, 1.384, -12.713], [-6.244, 6.938, -12.79], [-2.085, 8.365, -12.583], [-4.663, 9.087, -12.48], [-4.578, 2.248, -12.426], [-0.583, 3.699, -12.352], [-5.682, 4.749, -11.305], [3.133, 7.619, -11.238], [-1.43, 6.244, -11.189], [0.224, 1.645, -11.039], [-3.897, 7.101, -10.858], [-2.267, 9.511, -10.26], [-2.211, 2.006, -10.23], [1.838, 3.667, -10.337], [-4.51, 6.264, -8.718], [0.393, 6.211, -8.876], [-4.329, 10.467, -8.803], [-0.13, 10.28, -8.654], [0.095, 2.026, -8.69], [-2.05, 6.281, -8.041], [-4.27, 4.069, -7.336], [-4.323, 8.428, -7.344], [0.082, -0.036, -7.328], [0.088, 4.107, -7.383], [0.175, 8.29, -7.275], [-6.236, 4.141, -5.896], [-6.281, 8.321, -5.88], [2.19, 8.312, -5.904], [-2.087, 4.17, -6.024], [-2.084, 8.305, -6.015], [-2.078, 10.389, -4.298], [-6.233, 6.233, -4.298], [2.078, 6.233, -4.298], [-2.078, 2.078, -4.298], [-2.078, 6.233, -4.298], [-4.156, 2.078, -2.695], [-4.156, 6.233, -2.695], [-4.156, 10.389, -2.695], [0.0, 2.078, -2.695], [0.0, 6.233, -2.695], [-4.156, 4.156, -1.348], [-4.156, 8.311, -1.348], [0.0, 0.0, -1.348], [0.0, 4.156, -1.348], [0.0, 8.311, -1.348], [-6.233, 4.156, 0.0], [-6.233, 8.311, 0.0], [2.078, 8.311, 0.0], [-2.078, 4.156, 0.0], [-2.078, 8.311, 0.0], [-2.078, 10.389, 1.603], [-6.233, 6.233, 1.603], [2.078, 6.233, 1.603], [-2.078, 2.078, 1.603], [-2.078, 6.233, 1.603], [-4.156, 2.078, 3.206], [-4.156, 6.233, 3.206], [-4.156, 10.389, 3.206], [0.0, 2.078, 3.206], [0.0, 6.233, 3.206], [-4.156, 4.156, 4.554], [-4.156, 8.311, 4.554], [0.0, 0.0, 4.554], [0.0, 4.156, 4.554], [0.0, 8.311, 4.554], [-6.231, 4.14, 5.903], [-6.23, 8.317, 5.899], [2.077, 8.298, 5.898], [-2.08, 4.162, 5.908], [-2.082, 8.302, 5.912], [-6.215, 6.232, 7.479], [-2.066, 2.069, 7.487], [2.064, 6.231, 7.516], [-2.08, 10.378, 7.519], [-2.116, 6.233, 7.531], [0.028, 2.055, 9.078], [-4.128, 2.066, 9.106], [-0.024, 6.204, 9.118], [-4.166, 10.395, 9.128], [-4.198, 6.231, 9.167], [-0.003, 8.292, 10.44], [-0.005, 4.101, 10.436], [-8.265, 4.172, 10.469], [-4.173, 4.122, 10.486], [-4.181, 8.336, 10.495], [2.1, 8.407, 11.766], [-2.071, 8.351, 11.788], [-2.075, 4.168, 11.826], [2.002, 4.218, 11.845], [-6.203, 3.963, 11.909], [-6.157, 6.177, 13.281], [-1.818, 6.283, 13.408], [-2.322, 2.155, 13.477], [-2.379, 10.192, 13.715], [3.098, 7.092, 13.846], [0.991, 4.993, 14.283], [0.2, 7.902, 15.112], [-3.978, 6.564, 15.184], [0.144, 1.061, 15.213], [-6.482, 7.098, 15.79], [-2.249, 8.557, 15.845], [-2.354, 1.52, 15.888], [-4.826, 2.505, 16.074], [-4.85, 9.322, 16.129], [-0.923, 3.782, 16.185], [-5.781, 5.041, 17.252], [-1.657, 6.458, 17.314], [2.537, 7.821, 17.343], [-0.071, 8.675, 17.638], [-4.216, 7.293, 17.679], [-0.068, 1.757, 17.716], [1.553, 3.78, 18.257], [-2.574, 9.35, 18.276], [-2.597, 2.355, 18.332], [-5.091, 3.006, 18.824], [-0.956, 4.392, 18.848], [-5.098, 9.926, 18.817], [-7.691, 3.897, 19.256], [-3.566, 5.27, 19.25], [0.597, 6.663, 19.253], [-0.278, 2.376, 20.392], [-4.407, 7.92, 20.354], [-0.3, 9.282, 20.383], [-2.862, 3.249, 20.761], [1.274, 4.638, 20.733], [-2.887, 10.173, 20.768], [-5.376, 3.853, 21.301], [-1.239, 5.276, 21.332], [2.914, 6.614, 21.36], [-7.895, 4.449, 21.892], [-3.737, 5.875, 21.932], [0.404, 7.252, 21.967], [-2.219, 1.149, 22.312], [-6.313, 6.75, 22.269], [-2.2, 8.133, 22.359], [-3.042, 3.818, 23.389], [1.042, 5.195, 23.422], [-3.045, 10.772, 23.445]]}, "structure_relaxed_in_r2scan": {"lattice_angstrom": [[4.156, 8.311, 0.0], [-8.311, 4.156, 0.0], [-0.207, 1.028, 37.734]], "species": ["Ni", "Ni", "Ni", "In", "In", "In", "Ni", "Ni", "Ni", "In", "In", "In", "In", "In", "In", "Ni", "Ni", "In", "In", "In", "As", "As", "As", "As", "As", "In", "Al", "Al", "Al", "Al", "Al", "As", "As", "As", "As", "As", "In", "In", "In", "In", "In", "As", "As", "As", "As", "As", "Al", "Al", "Al", "Al", "Al", "As", "As", "As", "As", "As", "In", "In", "In", "In", "In", "As", "As", "As", "As", "As", "Al", "Al", "Al", "Al", "Al", "As", "As", "As", "As", "As", "In", "In", "In", "In", "In", "As", "As", "As", "As", "As", "Al", "Al", "Al", "Al", "Al", "As", "As", "As", "As", "As", "In", "In", "In", "In", "In", "In", "In", "In", "In", "Ni", "Ni", "Ni", "In", "In", "In", "In", "In", "In", "Ni", "Ni", "Ni", "In", "In", "In", "Ni", "Ni", "Ni", "In", "In", "In", "In", "In", "In", "Ni", "Ni", "Ni", "In", "In", "In", "Ni", "Ni", "Ni", "In", "In", "In", "In", "In", "In"], "cartesian_positions_angstrom": [[-5.471, 3.593, -14.016], [2.749, 6.42, -13.652], [-1.35, 5.009, -13.947], [0.347, -0.01, -13.235], [-3.932, 5.721, -13.514], [0.234, 6.929, -13.145], [-2.196, 0.619, -12.588], [-6.364, 6.262, -12.764], [-2.258, 7.546, -12.694], [-4.784, 8.563, -12.17], [-4.781, 1.397, -12.395], [-0.517, 2.864, -12.648], [-5.582, 4.171, -11.386], [2.484, 7.076, -10.781], [-2.082, 4.838, -11.312], [-0.011, 1.054, -10.899], [-4.096, 6.357, -11.026], [-2.021, 10.33, -9.727], [-2.347, 2.018, -10.313], [1.921, 2.699, -10.144], [-4.118, 6.342, -8.613], [0.235, 6.367, -8.901], [-4.345, 10.458, -8.607], [0.149, 10.418, -8.306], [-0.108, 2.078, -8.615], [-1.946, 7.485, -10.048], [-4.068, 4.282, -7.206], [-4.212, 8.373, -7.234], [0.066, 0.025, -7.225], [0.002, 4.303, -7.414], [0.09, 8.227, -7.211], [-6.172, 4.17, -5.897], [-6.296, 8.324, -5.922], [2.149, 8.306, -5.86], [-1.988, 4.203, -5.91], [-2.072, 8.319, -5.925], [-2.078, 10.389, -4.298], [-6.233, 6.233, -4.298], [2.078, 6.233, -4.298], [-2.078, 2.078, -4.298], [-2.078, 6.233, -4.298], [-4.156, 2.078, -2.695], [-4.156, 6.233, -2.695], [-4.156, 10.389, -2.695], [0.0, 2.078, -2.695], [0.0, 6.233, -2.695], [-4.156, 4.156, -1.348], [-4.156, 8.311, -1.348], [0.0, 0.0, -1.348], [0.0, 4.156, -1.348], [0.0, 8.311, -1.348], [-6.233, 4.156, 0.0], [-6.233, 8.311, 0.0], [2.078, 8.311, 0.0], [-2.078, 4.156, 0.0], [-2.078, 8.311, 0.0], [-2.078, 10.389, 1.603], [-6.233, 6.233, 1.603], [2.078, 6.233, 1.603], [-2.078, 2.078, 1.603], [-2.078, 6.233, 1.603], [-4.156, 2.078, 3.206], [-4.156, 6.233, 3.206], [-4.156, 10.389, 3.206], [0.0, 2.078, 3.206], [0.0, 6.233, 3.206], [-4.156, 4.156, 4.554], [-4.156, 8.311, 4.554], [0.0, 0.0, 4.554], [0.0, 4.156, 4.554], [0.0, 8.311, 4.554], [-6.23, 4.153, 5.902], [-6.23, 8.325, 5.898], [2.077, 8.308, 5.896], [-2.08, 4.168, 5.906], [-2.081, 8.312, 5.909], [-6.212, 6.243, 7.484], [-2.061, 2.077, 7.486], [2.068, 6.242, 7.512], [-2.07, 10.39, 7.514], [-2.113, 6.241, 7.524], [0.027, 2.076, 9.075], [-4.122, 2.086, 9.096], [-0.024, 6.222, 9.103], [-4.159, 10.414, 9.108], [-4.191, 6.249, 9.156], [-0.006, 8.308, 10.428], [0.002, 4.128, 10.436], [-8.259, 4.186, 10.456], [-4.168, 4.143, 10.481], [-4.175, 8.359, 10.484], [2.099, 8.422, 11.742], [-2.073, 8.393, 11.771], [-2.065, 4.189, 11.821], [2.013, 4.256, 11.839], [-6.206, 3.992, 11.89], [-6.15, 6.197, 13.286], [-1.837, 6.325, 13.395], [-2.3, 2.16, 13.464], [-2.41, 10.227, 13.72], [3.049, 7.079, 13.839], [0.965, 4.979, 14.306], [0.194, 7.904, 15.115], [-3.983, 6.51, 15.192], [0.151, 1.022, 15.21], [-6.508, 7.092, 15.791], [-2.264, 8.544, 15.84], [-2.347, 1.516, 15.882], [-4.842, 2.491, 16.073], [-4.857, 9.284, 16.119], [-0.939, 3.779, 16.181], [-5.805, 5.029, 17.259], [-1.67, 6.444, 17.316], [2.521, 7.81, 17.332], [-0.087, 8.656, 17.654], [-4.229, 7.267, 17.682], [-0.094, 1.748, 17.728], [1.526, 3.75, 18.247], [-2.586, 9.315, 18.286], [-2.621, 2.344, 18.314], [-5.112, 2.959, 18.818], [-0.978, 4.353, 18.861], [-5.11, 9.893, 18.792], [-7.706, 3.869, 19.257], [-3.579, 5.241, 19.253], [0.583, 6.642, 19.247], [-0.33, 2.307, 20.398], [-4.471, 7.884, 20.357], [-0.277, 9.261, 20.411], [-2.893, 3.205, 20.763], [1.264, 4.615, 20.709], [-2.949, 10.146, 20.775], [-5.421, 3.788, 21.306], [-1.227, 5.194, 21.347], [2.881, 6.64, 21.355], [-7.925, 4.413, 21.982], [-3.772, 5.795, 21.874], [0.373, 7.213, 21.995], [-2.221, 1.124, 22.425], [-6.426, 6.681, 22.267], [-2.202, 8.083, 22.292], [-3.132, 3.775, 23.432], [1.198, 5.21, 23.418], [-3.138, 10.665, 23.487]]}}, {"contact_face": "(01-11)", "contact_strains_percent": [-4.2, -5.2], "area_angstrom2": 103.6, "formula": "Al24As48In81Ni31", "electron_barrier_eV": 0.5, "hole_barrier_eV": 0.86, "interface_energy_J_per_m2": 0.91, "rough_electron_barriers_at_the_semiconductors_upper_and_lower_faces_from_the_field_in_its_middle_eV": [0.67, 0.33], "k_mesh": [4, 2, 1], "largest_force_eV_per_angstrom": 0.056, "relaxation_settled": true, "thickest_mixed_layer_angstrom": 0.0, "contact_atoms": 82, "contact_atoms_over_3.6_angstrom_from_the_semiconductors": 55, "structure_from_the_learned_potential": {"lattice_angstrom": [[8.311, 0.0, 0.0], [0.0, 12.467, 0.0], [3.137, 2.541, 39.66]], "species": ["In", "In", "In", "In", "Ni", "Ni", "Ni", "Ni", "In", "In", "In", "In", "In", "In", "Ni", "Ni", "Ni", "Ni", "In", "In", "In", "In", "In", "In", "In", "In", "In", "In", "As", "As", "As", "As", "As", "As", "In", "Al", "Al", "Al", "Al", "Al", "Al", "As", "As", "As", "As", "As", "As", "In", "In", "In", "In", "In", "In", "As", "As", "As", "As", "As", "As", "Al", "Al", "Al", "Al", "Al", "Al", "As", "As", "As", "As", "As", "As", "In", "In", "In", "In", "In", "In", "As", "As", "As", "As", "As", "As", "Al", "Al", "Al", "Al", "Al", "Al", "As", "As", "As", "As", "As", "As", "In", "In", "In", "In", "In", "In", "As", "As", "As", "As", "As", "As", "Al", "Al", "Al", "Al", "Al", "Al", "As", "As", "As", "As", "As", "As", "In", "In", "In", "In", "In", "In", "In", "In", "In", "In", "In", "Ni", "Ni", "Ni", "In", "In", "In", "In", "In", "In", "In", "Ni", "Ni", "Ni", "Ni", "In", "In", "In", "In", "Ni", "Ni", "Ni", "Ni", "In", "In", "In", "In", "In", "In", "In", "In", "Ni", "Ni", "Ni", "Ni", "In", "In", "In", "In", "Ni", "Ni", "Ni", "Ni", "In", "In", "In", "In", "In", "In", "In", "In", "Ni", "Ni", "Ni", "Ni"], "cartesian_positions_angstrom": [[2.088, 5.283, -14.879], [6.244, 5.274, -14.885], [0.005, 11.921, -14.206], [4.18, 11.923, -14.204], [2.093, 10.41, -14.215], [6.247, 10.398, -14.279], [0.006, 4.037, -13.964], [4.173, 4.035, -13.967], [4.145, 8.906, -14.001], [8.347, 8.905, -14.011], [6.242, 2.287, -13.416], [2.09, 2.329, -13.449], [8.304, 6.372, -12.804], [4.181, 6.37, -12.805], [6.245, 12.2, -12.392], [2.09, 12.304, -12.489], [2.089, 4.722, -12.318], [6.244, 4.705, -12.303], [6.248, 9.188, -11.988], [2.084, 9.183, -11.761], [8.4, 11.547, -11.109], [4.09, 11.551, -11.106], [0.02, 3.744, -11.247], [4.159, 3.744, -11.247], [6.242, 1.42, -10.412], [2.085, 1.474, -10.426], [2.084, 6.498, -10.397], [6.24, 6.398, -10.321], [8.315, 2.001, -8.716], [4.165, 2.0, -8.717], [0.351, 10.417, -8.569], [3.808, 10.414, -8.57], [0.032, 6.269, -8.679], [4.136, 6.269, -8.679], [6.234, 9.754, -9.254], [0.011, -0.02, -7.213], [8.323, 4.157, -7.335], [8.371, 8.277, -7.245], [4.151, -0.022, -7.214], [4.155, 4.156, -7.335], [4.106, 8.276, -7.245], [6.236, 0.008, -5.903], [6.238, 4.145, -5.969], [6.238, 8.322, -5.945], [2.081, 0.023, -5.877], [2.083, 4.141, -5.959], [2.082, 8.301, -5.866], [6.233, 10.389, -4.298], [6.233, 2.078, -4.298], [6.233, 6.233, -4.298], [2.078, 10.389, -4.298], [2.078, 2.078, -4.298], [2.078, 6.233, -4.298], [0.0, 10.389, -2.695], [0.0, 2.078, -2.695], [0.0, 6.233, -2.695], [4.156, 10.389, -2.695], [4.156, 2.078, -2.695], [4.156, 6.233, -2.695], [0.0, 0.0, -1.348], [8.311, 4.156, -1.348], [8.311, 8.311, -1.348], [4.156, 0.0, -1.348], [4.156, 4.156, -1.348], [4.156, 8.311, -1.348], [6.233, 0.0, 0.0], [6.233, 4.156, 0.0], [6.233, 8.311, 0.0], [2.078, 0.0, 0.0], [2.078, 4.156, 0.0], [2.078, 8.311, 0.0], [6.233, 10.389, 1.603], [6.233, 2.078, 1.603], [6.233, 6.233, 1.603], [2.078, 10.389, 1.603], [2.078, 2.078, 1.603], [2.078, 6.233, 1.603], [0.0, 10.389, 3.206], [0.0, 2.078, 3.206], [0.0, 6.233, 3.206], [4.156, 10.389, 3.206], [4.156, 2.078, 3.206], [4.156, 6.233, 3.206], [0.0, 0.0, 4.554], [8.311, 4.156, 4.554], [8.311, 8.311, 4.554], [4.156, 0.0, 4.554], [4.156, 4.156, 4.554], [4.156, 8.311, 4.554], [6.234, 0.015, 5.907], [6.231, 4.148, 5.911], [6.232, 8.308, 5.894], [2.079, 0.008, 5.907], [2.079, 4.136, 5.909], [2.077, 8.284, 5.9], [2.085, 10.376, 7.471], [6.247, 10.391, 7.482], [6.244, 6.237, 7.497], [2.096, 6.208, 7.511], [6.187, 2.082, 7.532], [2.043, 2.073, 7.536], [4.164, 10.365, 9.074], [0.018, 10.375, 9.085], [0.01, 6.23, 9.11], [4.182, 6.224, 9.126], [8.265, 2.079, 9.155], [4.114, 2.067, 9.175], [8.203, 12.428, 10.445], [4.038, 12.4, 10.453], [0.186, 8.312, 10.441], [4.323, 8.316, 10.448], [8.222, 4.177, 10.487], [4.116, 4.172, 10.506], [6.097, 12.328, 11.804], [6.45, 8.265, 11.79], [1.931, 12.422, 11.83], [2.288, 8.387, 11.83], [1.994, 4.271, 11.835], [6.16, 4.09, 11.944], [1.635, 2.123, 13.289], [5.698, 1.88, 13.425], [2.53, 6.302, 13.478], [6.694, 6.204, 13.474], [6.309, 10.329, 13.538], [1.97, 10.451, 13.62], [0.706, 8.353, 15.148], [4.948, 8.393, 15.184], [7.862, 1.92, 15.278], [3.471, 2.499, 15.358], [3.492, 11.72, 15.828], [5.485, 0.933, 15.945], [7.05, 6.816, 15.886], [2.883, 6.926, 15.895], [4.901, 5.288, 15.843], [0.829, 5.241, 15.942], [7.22, 11.482, 16.115], [3.033, 9.051, 17.341], [1.188, 2.791, 17.462], [7.207, 8.902, 17.443], [5.409, 2.915, 17.501], [3.266, 1.201, 17.674], [5.128, 7.324, 17.69], [0.994, 7.331, 17.701], [7.395, 1.15, 17.755], [1.169, 12.314, 18.275], [5.256, 12.347, 18.438], [7.236, 5.894, 18.346], [3.096, 5.939, 18.354], [1.066, 4.681, 19.258], [3.156, 11.01, 19.054], [5.212, 4.678, 19.303], [7.351, 11.019, 18.988], [3.177, 3.09, 19.563], [5.176, 9.4, 19.398], [7.372, 3.08, 19.612], [1.054, 9.388, 19.408], [3.147, 0.551, 20.711], [5.212, 6.835, 20.549], [7.332, 0.529, 20.688], [1.048, 6.818, 20.548], [5.227, 11.455, 20.979], [7.296, 5.216, 20.993], [1.08, 11.447, 20.958], [3.15, 5.217, 20.98], [7.303, 10.073, 21.547], [1.084, 3.943, 21.814], [3.143, 10.079, 21.576], [5.224, 3.938, 21.83], [3.152, 2.563, 22.469], [5.226, 8.764, 22.268], [7.313, 2.575, 22.445], [1.064, 8.754, 22.262], [5.243, 1.003, 22.772], [7.294, 7.167, 22.641], [1.066, 0.993, 22.764], [3.14, 7.166, 22.636], [5.23, 10.837, 23.744], [7.313, 4.65, 23.981], [1.065, 10.824, 23.746], [3.142, 4.652, 23.988], [7.303, 9.252, 24.11], [1.073, 2.996, 24.352], [3.149, 9.25, 24.112], [5.229, 2.997, 24.371]]}, "structure_relaxed_in_r2scan": {"lattice_angstrom": [[8.311, 0.0, 0.0], [0.0, 12.467, 0.0], [3.147, 2.613, 39.662]], "species": ["In", "In", "In", "In", "Ni", "Ni", "Ni", "Ni", "In", "In", "In", "In", "In", "In", "Ni", "Ni", "Ni", "Ni", "In", "In", "In", "In", "In", "In", "In", "In", "In", "In", "As", "As", "As", "As", "As", "As", "In", "Al", "Al", "Al", "Al", "Al", "Al", "As", "As", "As", "As", "As", "As", "In", "In", "In", "In", "In", "In", "As", "As", "As", "As", "As", "As", "Al", "Al", "Al", "Al", "Al", "Al", "As", "As", "As", "As", "As", "As", "In", "In", "In", "In", "In", "In", "As", "As", "As", "As", "As", "As", "Al", "Al", "Al", "Al", "Al", "Al", "As", "As", "As", "As", "As", "As", "In", "In", "In", "In", "In", "In", "As", "As", "As", "As", "As", "As", "Al", "Al", "Al", "Al", "Al", "Al", "As", "As", "As", "As", "As", "As", "In", "In", "In", "In", "In", "In", "In", "In", "In", "In", "In", "Ni", "Ni", "Ni", "In", "In", "In", "In", "In", "In", "In", "Ni", "Ni", "Ni", "Ni", "In", "In", "In", "In", "Ni", "Ni", "Ni", "Ni", "In", "In", "In", "In", "In", "In", "In", "In", "Ni", "Ni", "Ni", "Ni", "In", "In", "In", "In", "Ni", "Ni", "Ni", "Ni", "In", "In", "In", "In", "In", "In", "In", "In", "Ni", "Ni", "Ni", "Ni"], "cartesian_positions_angstrom": [[2.083, 5.237, -14.861], [6.238, 5.222, -14.873], [-0.0, 11.855, -14.24], [4.176, 11.858, -14.237], [2.086, 10.374, -14.195], [6.242, 10.359, -14.298], [-0.002, 3.997, -13.962], [4.171, 3.997, -13.958], [4.137, 8.876, -14.012], [8.344, 8.874, -14.018], [6.243, 2.263, -13.434], [2.09, 2.33, -13.468], [8.295, 6.348, -12.828], [4.185, 6.348, -12.828], [6.243, 12.177, -12.393], [2.086, 12.316, -12.514], [2.087, 4.739, -12.301], [6.241, 4.689, -12.294], [6.246, 9.134, -12.006], [2.088, 9.161, -11.764], [8.413, 11.544, -11.15], [4.072, 11.548, -11.149], [0.021, 3.717, -11.285], [4.152, 3.716, -11.284], [6.245, 1.404, -10.417], [2.081, 1.481, -10.437], [2.085, 6.529, -10.392], [6.242, 6.32, -10.304], [8.315, 2.024, -8.714], [4.165, 2.029, -8.722], [0.37, 10.415, -8.561], [3.791, 10.415, -8.563], [0.037, 6.294, -8.656], [4.133, 6.295, -8.657], [6.237, 9.868, -9.329], [0.013, -0.019, -7.219], [8.319, 4.172, -7.332], [8.366, 8.302, -7.231], [4.148, -0.017, -7.223], [4.157, 4.173, -7.333], [4.109, 8.303, -7.231], [6.235, 0.01, -5.9], [6.238, 4.148, -5.952], [6.237, 8.325, -5.924], [2.081, 0.026, -5.869], [2.082, 4.146, -5.948], [2.082, 8.302, -5.849], [6.233, 10.389, -4.298], [6.233, 2.078, -4.298], [6.233, 6.233, -4.298], [2.078, 10.389, -4.298], [2.078, 2.078, -4.298], [2.078, 6.233, -4.298], [0.0, 10.389, -2.695], [0.0, 2.078, -2.695], [0.0, 6.233, -2.695], [4.156, 10.389, -2.695], [4.156, 2.078, -2.695], [4.156, 6.233, -2.695], [0.0, 0.0, -1.348], [8.311, 4.156, -1.348], [8.311, 8.311, -1.348], [4.156, 0.0, -1.348], [4.156, 4.156, -1.348], [4.156, 8.311, -1.348], [6.233, 0.0, 0.0], [6.233, 4.156, 0.0], [6.233, 8.311, 0.0], [2.078, 0.0, 0.0], [2.078, 4.156, 0.0], [2.078, 8.311, 0.0], [6.233, 10.389, 1.603], [6.233, 2.078, 1.603], [6.233, 6.233, 1.603], [2.078, 10.389, 1.603], [2.078, 2.078, 1.603], [2.078, 6.233, 1.603], [0.0, 10.389, 3.206], [0.0, 2.078, 3.206], [0.0, 6.233, 3.206], [4.156, 10.389, 3.206], [4.156, 2.078, 3.206], [4.156, 6.233, 3.206], [0.0, 0.0, 4.554], [8.311, 4.156, 4.554], [8.311, 8.311, 4.554], [4.156, 0.0, 4.554], [4.156, 4.156, 4.554], [4.156, 8.311, 4.554], [6.233, 0.019, 5.904], [6.231, 4.149, 5.907], [6.231, 8.31, 5.891], [2.078, 0.012, 5.904], [2.079, 4.137, 5.905], [2.076, 8.284, 5.897], [2.081, 10.376, 7.469], [6.244, 10.394, 7.482], [6.244, 6.237, 7.499], [2.096, 6.206, 7.515], [6.192, 2.084, 7.539], [2.044, 2.077, 7.542], [4.158, 10.368, 9.051], [0.013, 10.381, 9.063], [0.008, 6.227, 9.095], [4.18, 6.22, 9.111], [8.267, 2.084, 9.15], [4.114, 2.07, 9.162], [8.223, 12.427, 10.446], [4.049, 12.398, 10.445], [0.15, 8.318, 10.425], [4.284, 8.32, 10.431], [8.224, 4.181, 10.493], [4.119, 4.171, 10.509], [6.116, 12.317, 11.776], [6.405, 8.274, 11.759], [1.958, 12.412, 11.813], [2.242, 8.397, 11.8], [1.999, 4.268, 11.831], [6.163, 4.092, 11.94], [1.631, 2.108, 13.294], [5.702, 1.854, 13.42], [2.549, 6.319, 13.462], [6.709, 6.222, 13.466], [6.337, 10.311, 13.545], [2.042, 10.439, 13.635], [0.743, 8.318, 15.165], [4.965, 8.352, 15.197], [7.859, 1.961, 15.288], [3.46, 2.519, 15.374], [3.47, 11.732, 15.885], [5.48, 0.938, 15.941], [7.066, 6.792, 15.878], [2.895, 6.887, 15.886], [4.931, 5.247, 15.933], [0.842, 5.182, 15.993], [7.234, 11.496, 16.117], [3.044, 9.013, 17.336], [1.196, 2.761, 17.51], [7.213, 8.885, 17.417], [5.388, 2.865, 17.562], [3.27, 1.196, 17.702], [5.144, 7.296, 17.717], [1.001, 7.309, 17.712], [7.392, 1.153, 17.752], [1.167, 12.314, 18.287], [5.266, 12.356, 18.457], [7.253, 5.887, 18.339], [3.095, 5.927, 18.348], [1.071, 4.686, 19.27], [3.157, 10.992, 19.032], [5.222, 4.687, 19.309], [7.353, 11.0, 18.965], [3.19, 3.094, 19.609], [5.188, 9.41, 19.374], [7.382, 3.085, 19.639], [1.058, 9.387, 19.391], [3.155, 0.544, 20.705], [5.213, 6.852, 20.54], [7.333, 0.525, 20.688], [1.051, 6.831, 20.549], [5.23, 11.448, 20.99], [7.295, 5.235, 20.99], [1.078, 11.44, 20.952], [3.152, 5.235, 20.981], [7.306, 10.07, 21.54], [1.085, 3.969, 21.823], [3.145, 10.072, 21.563], [5.231, 3.969, 21.85], [3.152, 2.584, 22.46], [5.229, 8.772, 22.292], [7.318, 2.595, 22.449], [1.069, 8.765, 22.28], [5.244, 1.026, 22.777], [7.299, 7.169, 22.652], [1.072, 1.01, 22.751], [3.148, 7.169, 22.649], [5.235, 10.867, 23.728], [7.324, 4.665, 23.998], [1.071, 10.849, 23.733], [3.15, 4.665, 23.999], [7.305, 9.265, 24.118], [1.08, 3.015, 24.352], [3.156, 9.264, 24.12], [5.237, 3.023, 24.383]]}}], "notes_on_the_results": {"notes": ["the search could add or remove atoms at the chemical potentials given, as if from a reservoir, and the interface energy includes what that gained; had the two crystals been their only source, with pure elements left over or the alloy's proportions shifted, the same cells would give 1.05 J/m², or less if those elements reacted in turn", "along (001) this ordered alloy is a stack of pure planes, and the search tried only three of each face's four endings, so which parent compound's layer meets the contact, and a surplus of up to a plane, may come from that limit or from only a slight preference"]}, "run_times": ["structure search with the learned potential PET-MAD, 5 runs (144 to 194 atoms): 545 to 1,283 s each on 16 vCPUs (AMD EPYC, Intel Xeon).", "r²SCAN relaxation in our DFT code (144 atoms): 780 s on 16 vCPUs (AMD EPYC).", "r²SCAN single point in our DFT code (144 atoms): 377 s on 60 vCPUs (AMD EPYC).", "r²SCAN relaxation in our DFT code (184 atoms): 197 s on 60 vCPUs (AMD EPYC).", "r²SCAN single point in our DFT code (184 atoms): 192 s on 60 vCPUs (Intel Xeon)."]}